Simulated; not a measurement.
{"material": "Ta₂Se on GaN(10-10)", "family": "contacts to nitride semiconductors", "design": {"semiconductor": "GaN", "face": "(10-10)", "contact": "Ta2Se"}, "name": "Ta₂Se on GaN(10-10)", "semiconductor": "GaN", "semiconductor_face": "(10-10)", "contact": "Ta2Se", "contact_structure": "relaxed from COD 1540056", "contact_space_group": "P4/nmm", "spin": "none, so any magnetic order is left out", "terminating_element": null, "segregated_element": null, "method": "Periodic cells of alternating semiconductor and contact, each with two interfaces and its own orientation of the contact, which takes the strain. The learned potential PET-MAD chose each cell's endings and arrangement. Our DFT code then relaxed all but the semiconductor's middle in r²SCAN (PAW, 480 eV). A barrier joins r²SCAN's Fermi level to the bulk's HSE06 band edges through the electrostatic potential in that middle, with spin–orbit coupling in the valence edge. It and the interface energy are means of the cell's two interfaces. The interface energy is against the bulk semiconductor and the strained contact, whose strain energy is the learned potential's, at the chemical potentials given, which are in the middle of any range that is left free, and against the pure element for any added atoms. That with no reservoir has each cell at the potentials that favour it least, of those that the two crystals allow. A relaxation has settled once its forces are under 0.12 eV/Å and the next step promises under 0.03 eV, or once they are under 0.35 eV/Å and two steps have gained under 0.03 eV.", "check_against_measurements": {"summary": "This method failed its comparison with measurements on such contacts. Against published electron barriers of 13 contacts on GaN and AlN, it was 1.16 eV off (root mean square), though studies of n-type and p-type layers differ by more than that among themselves. Within one study, the difference between two contacts was 1.00 eV off, which is worse than the 0.42 eV of predicting none. AlGaN₂, BN, most compounds and interface energies are unchecked. That comparison came before the search was made to favour stoichiometric faces, and a rerun of most of its cases was still worse than predicting none. The calculated gaps of GaN and AlN are 3.15 and 5.61 eV, against a measured 3.43 (Liu et al., MRS Proceedings) and 6.02 (Physical Review B 82, 075208, 2010). So these values are this method's, and aren't known to be a real contact's.", "properties": {}}, "notes": ["with one cell, the barrier is that of the arrangement found, and another search could give a different one", "every interface is clean and at 0 K; the search lets the outer 3 to 4 Å of each crystal mix, which for a reactive metal can take up most or all of the contact, as that may be only 11 Å thick", "the search is short and can miss the lowest arrangement, and the barriers have no image lowering or band bending", "the k-mesh is shifted to leave out the zone's centre, so states at a band's very edge aren't sampled; a negative barrier means that the Fermi level lies in the band, and its size is rough", "VASP supplied the band edges' small steps from the k-mesh to the true extrema, and the spin–orbit shift", "in choosing the cells, any more or less N than a stoichiometric face has was priced at whichever end of the semiconductor's range of chemical potentials favours it least"], "caution": "Some of these results are doubtful; see the notes after them.", "electron_barrier_eV": 0.11, "hole_barrier_eV": 3.04, "hse06_band_gap_eV": 3.15, "interface_energy_J_per_m2": 0.62, "interface_energy_with_no_reservoir_J_per_m2": 1.29, "values_are": "means over the cells", "cells_without_a_result": 0, "barrier_standard_error_eV": 0.53, "barrier_standard_error_is": "from the difference between a cell's two interfaces", "chemical_potentials_against_the_elements_eV": {"Ga": -0.65, "N": -0.65, "Ta": -0.39, "Se": -0.79}, "cells": [{"contact_face": "(001)", "contact_strains_percent": [2.6, -5.5], "area_angstrom2": 66.2, "formula": "Ga72N72Se24Ta34", "electron_barrier_eV": 0.11, "hole_barrier_eV": 3.04, "interface_energy_J_per_m2": 0.62, "rough_electron_barriers_at_the_semiconductors_upper_and_lower_faces_from_the_field_in_its_middle_eV": [0.64, -0.41], "k_mesh": [4, 4, 1], "largest_force_eV_per_angstrom": 0.064, "relaxation_settled": true, "thickest_mixed_layer_angstrom": 0.0, "contact_atoms": 58, "contact_atoms_over_3.6_angstrom_from_the_semiconductors": 36, "structure_from_the_learned_potential": {"lattice_angstrom": [[6.377, 0.0, 0.0], [0.0, 10.388, 0.0], [-1.588, 4.614, 43.432]], "species": ["Se", "Se", "Se", "Se", "Ta", "Ta", "Se", "Se", "Ta", "Ta", "Ta", "Ta", "Ga", "Ga", "N", "N", "N", "N", "Ga", "Ga", "N", "N", "N", "N", "Ga", "Ga", "Ga", "Ga", "Ga", "Ga", "N", "N", "N", "N", "Ga", "Ga", "N", "N", "N", "N", "Ga", "Ga", "Ga", "Ga", "N", "N", "N", "N", "Ga", "Ga", "Ga", "Ga", "Ga", "N", "Ga", "N", "Ga", "N", "Ga", "N", "Ga", "N", "Ga", "N", "Ga", "N", "Ga", "N", "Ga", "N", "Ga", "N", "Ga", "N", "Ga", "N", "Ga", "N", "Ga", "N", "Ga", "N", "Ga", "N", "Ga", "N", "Ga", "N", "Ga", "N", "Ga", "N", "Ga", "N", "Ga", "N", "Ga", "N", "Ga", "N", "Ga", "N", "Ga", "N", "Ga", "N", "Ga", "N", "Ga", "N", "Ga", "N", "Ga", "N", "Ga", "N", "Ga", "Ga", "Ga", "Ga", "N", "N", "N", "N", "Ga", "N", "N", "Ga", "N", "N", "Ga", "Ga", "N", "Ga", "Ga", "Ga", "N", "Ga", "N", "N", "Ga", "Ga", "N", "N", "N", "N", "Ga", "Ga", "N", "N", "Ga", "Ga", "Ga", "Ga", "N", "N", "Ta", "Ta", "Ta", "Ta", "Se", "Se", "Se", "Se", "Se", "Se", "Se", "Se", "Se", "Se", "Se", "Se", "Ta", "Ta", "Ta", "Ta", "Ta", "Ta", "Ta", "Ta", "Ta", "Ta", "Ta", "Ta", "Ta", "Ta", "Ta", "Ta", "Ta", "Ta", "Ta", "Ta", "Ta", "Ta", "Ta", "Ta", "Se", "Se", "Se", "Se", "Se", "Se"], "cartesian_positions_angstrom": [[1.587, 4.982, -15.184], [4.775, 4.982, -15.184], [1.588, 1.05, -15.152], [4.776, 1.05, -15.152], [3.184, 3.01, -14.363], [6.372, 3.01, -14.363], [6.371, 8.293, -13.597], [3.183, 8.293, -13.596], [6.371, 5.42, -13.104], [3.182, 5.42, -13.104], [3.186, 0.586, -13.015], [-0.003, 0.586, -13.015], [1.607, 2.929, -12.162], [4.795, 2.929, -12.162], [1.59, 0.492, -11.886], [4.779, 0.492, -11.886], [4.774, 5.864, -11.889], [1.585, 5.864, -11.89], [1.59, 7.806, -11.88], [4.778, 7.806, -11.88], [4.784, 3.215, -10.227], [1.595, 3.215, -10.227], [1.593, 8.418, -10.098], [4.782, 8.418, -10.098], [4.781, 5.154, -10.055], [1.593, 5.154, -10.055], [1.594, 10.37, -10.016], [4.782, 10.37, -10.016], [0.001, 2.584, -9.259], [3.189, 2.584, -9.259], [6.375, 5.809, -9.185], [3.187, 5.81, -9.185], [3.188, 0.626, -9.173], [6.377, 0.626, -9.173], [3.188, 7.751, -9.147], [6.376, 7.751, -9.147], [0.0, 3.218, -7.416], [3.189, 3.218, -7.416], [3.188, 8.424, -7.356], [6.376, 8.424, -7.356], [6.376, 5.167, -7.321], [3.188, 5.167, -7.321], [3.188, 10.384, -7.309], [6.377, 10.384, -7.309], [1.594, 5.823, -6.439], [4.782, 5.823, -6.439], [4.782, 0.636, -6.432], [1.594, 0.636, -6.432], [4.783, 2.591, -6.453], [1.595, 2.591, -6.453], [1.594, 7.777, -6.415], [4.783, 7.777, -6.415], [4.783, 0.002, -4.578], [4.782, 8.434, -4.605], [4.783, 5.188, -4.581], [4.782, 3.234, -4.624], [1.594, 0.002, -4.578], [1.594, 8.434, -4.605], [1.594, 5.188, -4.581], [1.594, 3.234, -4.624], [3.188, 7.792, -3.682], [3.188, 5.836, -3.682], [3.188, 2.599, -3.682], [3.188, 0.642, -3.682], [6.377, 7.792, -3.682], [6.377, 5.836, -3.682], [6.377, 2.599, -3.682], [6.377, 0.642, -3.682], [6.377, 0.002, -1.841], [6.377, 8.433, -1.841], [6.377, 5.196, -1.841], [6.377, 3.239, -1.841], [3.188, 0.002, -1.841], [3.188, 8.433, -1.841], [3.188, 5.196, -1.841], [3.188, 3.239, -1.841], [4.783, 7.792, -0.92], [4.783, 5.836, -0.92], [4.783, 2.599, -0.92], [4.783, 0.642, -0.92], [1.594, 7.792, -0.92], [1.594, 5.836, -0.92], [1.594, 2.599, -0.92], [1.594, 0.642, -0.92], [1.594, 0.002, 0.92], [1.594, 8.433, 0.92], [1.594, 5.196, 0.92], [1.594, 3.239, 0.92], [4.783, 0.002, 0.92], [4.783, 8.433, 0.92], [4.783, 5.196, 0.92], [4.783, 3.239, 0.92], [6.377, 7.792, 1.841], [6.377, 5.836, 1.841], [6.377, 2.599, 1.841], [6.377, 0.642, 1.841], [3.188, 7.792, 1.841], [3.188, 5.836, 1.841], [3.188, 2.599, 1.841], [3.188, 0.642, 1.841], [3.188, 0.002, 3.682], [3.188, 8.433, 3.682], [3.188, 5.196, 3.682], [3.188, 3.239, 3.682], [6.377, 0.002, 3.682], [6.377, 8.433, 3.682], [6.377, 5.196, 3.682], [6.377, 3.239, 3.682], [1.596, 7.793, 4.583], [1.594, 5.837, 4.593], [1.594, 2.6, 4.601], [1.593, 0.644, 4.609], [4.782, 7.792, 4.583], [4.782, 5.837, 4.593], [4.784, 2.6, 4.601], [4.783, 0.644, 4.609], [1.594, 5.193, 6.42], [4.784, 5.193, 6.42], [1.589, 10.395, 6.442], [4.788, 10.395, 6.442], [4.779, 8.439, 6.423], [1.598, 8.439, 6.423], [4.785, 3.236, 6.457], [1.593, 3.236, 6.457], [6.377, 7.791, 7.302], [3.188, 5.835, 7.331], [6.377, 5.832, 7.333], [3.189, 7.793, 7.32], [3.188, 0.649, 7.366], [6.377, 0.643, 7.393], [3.19, 2.603, 7.372], [0.001, 2.596, 7.38], [6.376, 8.458, 9.132], [3.189, 5.171, 9.154], [0.002, 5.166, 9.16], [3.188, 10.425, 9.19], [3.188, 8.46, 9.179], [6.378, 10.413, 9.242], [3.191, 3.217, 9.241], [0.003, 3.215, 9.25], [1.572, 7.76, 9.99], [4.804, 7.759, 9.989], [4.781, 5.83, 10.022], [1.597, 5.831, 10.023], [4.788, 0.657, 10.195], [1.589, 0.658, 10.197], [4.783, 2.631, 10.199], [1.6, 2.633, 10.201], [1.45, 8.332, 11.863], [4.915, 8.328, 11.868], [4.405, 10.212, 11.912], [1.963, 10.212, 11.915], [4.77, 5.406, 11.96], [1.618, 5.41, 11.965], [1.622, 3.413, 12.01], [4.771, 3.408, 12.012], [3.194, 7.625, 12.911], [0.002, 7.446, 12.963], [0.008, 3.009, 13.35], [3.198, 2.973, 13.374], [4.836, 1.013, 13.978], [1.554, 1.027, 13.984], [1.604, 7.843, 14.875], [4.745, 7.754, 14.886], [1.602, 4.178, 14.97], [4.788, 4.132, 14.998], [6.369, 2.482, 17.939], [6.368, 9.422, 17.932], [6.369, 5.957, 17.948], [3.18, 2.482, 17.939], [3.18, 9.423, 17.932], [3.18, 5.956, 17.95], [1.585, 0.754, 19.187], [1.585, 7.682, 19.186], [1.585, 4.214, 19.188], [4.774, 0.754, 19.187], [4.773, 7.682, 19.186], [4.774, 4.214, 19.188], [6.37, 2.488, 20.824], [6.37, 9.408, 20.823], [6.37, 5.95, 20.825], [3.181, 2.488, 20.823], [3.182, 9.408, 20.823], [3.181, 5.95, 20.825], [1.587, 0.746, 22.38], [1.587, 7.682, 22.381], [1.587, 4.225, 22.378], [4.776, 0.746, 22.38], [4.776, 7.682, 22.381], [4.776, 4.225, 22.378], [6.369, 2.484, 24.0], [6.369, 9.394, 24.027], [6.369, 5.972, 24.021], [3.18, 2.484, 24.0], [3.18, 9.394, 24.027], [3.18, 5.972, 24.021], [1.589, 0.766, 25.256], [1.589, 7.682, 25.326], [1.589, 4.218, 25.242], [4.777, 0.766, 25.256], [4.778, 7.682, 25.326], [4.777, 4.218, 25.242]]}, "structure_relaxed_in_r2scan": {"lattice_angstrom": [[6.377, 0.0, 0.0], [0.0, 10.388, 0.0], [-1.602, 4.573, 43.426]], "species": ["Se", "Se", "Se", "Se", "Ta", "Ta", "Se", "Se", "Ta", "Ta", "Ta", "Ta", "Ga", "Ga", "N", "N", "N", "N", "Ga", "Ga", "N", "N", "N", "N", "Ga", "Ga", "Ga", "Ga", "Ga", "Ga", "N", "N", "N", "N", "Ga", "Ga", "N", "N", "N", "N", "Ga", "Ga", "Ga", "Ga", "N", "N", "N", "N", "Ga", "Ga", "Ga", "Ga", "Ga", "N", "Ga", "N", "Ga", "N", "Ga", "N", "Ga", "N", "Ga", "N", "Ga", "N", "Ga", "N", "Ga", "N", "Ga", "N", "Ga", "N", "Ga", "N", "Ga", "N", "Ga", "N", "Ga", "N", "Ga", "N", "Ga", "N", "Ga", "N", "Ga", "N", "Ga", "N", "Ga", "N", "Ga", "N", "Ga", "N", "Ga", "N", "Ga", "N", "Ga", "N", "Ga", "N", "Ga", "N", "Ga", "N", "Ga", "N", "Ga", "N", "Ga", "N", "Ga", "Ga", "Ga", "Ga", "N", "N", "N", "N", "Ga", "N", "N", "Ga", "N", "N", "Ga", "Ga", "N", "Ga", "Ga", "Ga", "N", "Ga", "N", "N", "Ga", "Ga", "N", "N", "N", "N", "Ga", "Ga", "N", "N", "Ga", "Ga", "Ga", "Ga", "N", "N", "Ta", "Ta", "Ta", "Ta", "Se", "Se", "Se", "Se", "Se", "Se", "Se", "Se", "Se", "Se", "Se", "Se", "Ta", "Ta", "Ta", "Ta", "Ta", "Ta", "Ta", "Ta", "Ta", "Ta", "Ta", "Ta", "Ta", "Ta", "Ta", "Ta", "Ta", "Ta", "Ta", "Ta", "Ta", "Ta", "Ta", "Ta", "Se", "Se", "Se", "Se", "Se", "Se"], "cartesian_positions_angstrom": [[1.594, 5.103, -15.136], [4.782, 5.103, -15.137], [1.594, 1.101, -15.135], [4.782, 1.101, -15.135], [3.188, 3.091, -14.274], [6.376, 3.091, -14.274], [6.376, 8.367, -13.626], [3.188, 8.367, -13.626], [6.377, 5.506, -13.062], [3.188, 5.506, -13.062], [3.188, 0.672, -13.005], [-0.001, 0.672, -13.005], [1.596, 2.948, -12.14], [4.784, 2.948, -12.14], [1.593, 0.55, -11.858], [4.782, 0.55, -11.858], [4.782, 5.894, -11.871], [1.594, 5.894, -11.871], [1.594, 7.879, -11.936], [4.782, 7.879, -11.936], [4.783, 3.244, -10.173], [1.595, 3.244, -10.173], [1.594, 8.436, -10.108], [4.783, 8.436, -10.108], [4.783, 5.171, -10.066], [1.594, 5.171, -10.066], [1.594, 10.389, -10.04], [4.783, 10.389, -10.04], [0.0, 2.599, -9.264], [3.189, 2.599, -9.264], [6.377, 5.838, -9.172], [3.188, 5.838, -9.172], [3.188, 0.643, -9.16], [6.377, 0.643, -9.16], [3.188, 7.775, -9.178], [6.377, 7.775, -9.178], [0.0, 3.231, -7.393], [3.188, 3.231, -7.393], [3.188, 8.434, -7.357], [6.377, 8.434, -7.357], [6.377, 5.182, -7.337], [3.188, 5.182, -7.337], [3.188, 10.394, -7.326], [6.377, 10.394, -7.326], [1.594, 5.832, -6.432], [4.782, 5.832, -6.432], [4.782, 0.642, -6.425], [1.594, 0.642, -6.425], [4.783, 2.599, -6.458], [1.594, 2.599, -6.458], [1.594, 7.786, -6.432], [4.783, 7.786, -6.432], [4.783, 0.003, -4.587], [4.783, 8.434, -4.603], [4.783, 5.191, -4.59], [4.783, 3.237, -4.613], [1.594, 0.003, -4.587], [1.594, 8.434, -4.603], [1.594, 5.191, -4.59], [1.594, 3.237, -4.613], [3.188, 7.792, -3.682], [3.188, 5.836, -3.682], [3.188, 2.599, -3.682], [3.188, 0.642, -3.682], [6.377, 7.792, -3.682], [6.377, 5.836, -3.682], [6.377, 2.599, -3.682], [6.377, 0.642, -3.682], [6.377, 0.002, -1.841], [6.377, 8.433, -1.841], [6.377, 5.196, -1.841], [6.377, 3.239, -1.841], [3.188, 0.002, -1.841], [3.188, 8.433, -1.841], [3.188, 5.196, -1.841], [3.188, 3.239, -1.841], [4.783, 7.792, -0.92], [4.783, 5.836, -0.92], [4.783, 2.599, -0.92], [4.783, 0.642, -0.92], [1.594, 7.792, -0.92], [1.594, 5.836, -0.92], [1.594, 2.599, -0.92], [1.594, 0.642, -0.92], [1.594, 0.002, 0.92], [1.594, 8.433, 0.92], [1.594, 5.196, 0.92], [1.594, 3.239, 0.92], [4.783, 0.002, 0.92], [4.783, 8.433, 0.92], [4.783, 5.196, 0.92], [4.783, 3.239, 0.92], [6.377, 7.792, 1.841], [6.377, 5.836, 1.841], [6.377, 2.599, 1.841], [6.377, 0.642, 1.841], [3.188, 7.792, 1.841], [3.188, 5.836, 1.841], [3.188, 2.599, 1.841], [3.188, 0.642, 1.841], [3.188, 0.002, 3.682], [3.188, 8.433, 3.682], [3.188, 5.196, 3.682], [3.188, 3.239, 3.682], [6.377, 0.002, 3.682], [6.377, 8.433, 3.682], [6.377, 5.196, 3.682], [6.377, 3.239, 3.682], [1.595, 7.79, 4.594], [1.594, 5.835, 4.587], [1.594, 2.599, 4.61], [1.594, 0.643, 4.598], [4.782, 7.79, 4.594], [4.783, 5.835, 4.587], [4.783, 2.599, 4.61], [4.783, 0.643, 4.598], [1.593, 5.194, 6.432], [4.783, 5.194, 6.432], [1.589, 10.393, 6.445], [4.787, 10.393, 6.445], [4.78, 8.438, 6.419], [1.596, 8.438, 6.419], [4.784, 3.237, 6.45], [1.592, 3.237, 6.45], [6.377, 7.79, 7.322], [3.188, 5.836, 7.33], [6.377, 5.834, 7.333], [3.188, 7.793, 7.335], [3.188, 0.65, 7.353], [6.377, 0.644, 7.372], [3.188, 2.603, 7.378], [-0.0, 2.595, 7.384], [6.376, 8.454, 9.138], [3.188, 5.18, 9.179], [-0.0, 5.18, 9.186], [3.188, 10.422, 9.194], [3.188, 8.462, 9.165], [6.376, 10.403, 9.236], [3.188, 3.224, 9.228], [-0.0, 3.227, 9.233], [1.579, 7.769, 10.021], [4.796, 7.769, 10.02], [4.779, 5.833, 10.044], [1.598, 5.833, 10.045], [4.792, 0.656, 10.153], [1.584, 0.656, 10.153], [4.783, 2.618, 10.181], [1.593, 2.618, 10.181], [1.514, 8.344, 11.88], [4.859, 8.344, 11.88], [4.395, 10.244, 11.918], [1.98, 10.243, 11.919], [4.758, 5.395, 12.016], [1.619, 5.395, 12.016], [1.609, 3.39, 11.992], [4.768, 3.39, 11.992], [3.19, 7.495, 12.961], [0.001, 7.424, 12.972], [0.0, 3.023, 13.334], [3.189, 2.986, 13.343], [4.835, 1.05, 13.988], [1.542, 1.052, 13.99], [1.597, 7.886, 14.878], [4.772, 7.878, 14.879], [1.602, 4.221, 14.913], [4.776, 4.217, 14.916], [6.372, 2.482, 17.908], [6.372, 9.42, 17.914], [6.372, 5.955, 17.918], [3.183, 2.482, 17.908], [3.183, 9.421, 17.915], [3.183, 5.956, 17.918], [1.589, 0.758, 19.169], [1.589, 7.687, 19.167], [1.589, 4.218, 19.162], [4.777, 0.758, 19.169], [4.777, 7.687, 19.167], [4.777, 4.218, 19.162], [6.372, 2.49, 20.803], [6.372, 9.412, 20.807], [6.372, 5.954, 20.806], [3.183, 2.49, 20.803], [3.183, 9.412, 20.807], [3.183, 5.954, 20.806], [1.589, 0.757, 22.364], [1.589, 7.683, 22.373], [1.589, 4.222, 22.363], [4.778, 0.757, 22.364], [4.777, 7.683, 22.373], [4.777, 4.222, 22.363], [6.372, 2.489, 23.997], [6.372, 9.412, 24.009], [6.372, 5.955, 24.006], [3.183, 2.489, 23.996], [3.183, 9.412, 24.009], [3.183, 5.955, 24.006], [1.589, 0.764, 25.251], [1.589, 7.684, 25.287], [1.589, 4.215, 25.247], [4.778, 0.764, 25.251], [4.778, 7.684, 25.287], [4.778, 4.215, 25.247]]}}], "notes_on_the_results": {"notes": ["at electron barriers under 0.29 eV the Fermi level is inside r²SCAN's own conduction band, whose electrons may hold the barrier up", "the search could add or remove atoms at the chemical potentials given, as if from a reservoir, and the interface energy includes what that gained; had the two crystals been their only source, with pure elements left over, the same cells would give 1.29 J/m², or less if those elements reacted in turn"]}, "run_times": ["structure search with the learned potential PET-MAD (202 atoms): 671 s on 16 vCPUs (Intel Xeon).", "r²SCAN relaxation in our DFT code (202 atoms): 1,002 s on 16 vCPUs (Intel Xeon).", "r²SCAN single point in our DFT code (202 atoms): 388 s on 60 vCPUs (AMD EPYC)."]}